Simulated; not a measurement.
{"formula": "HfNi2Zn3", "space_group": "P6/mmm", "property": "plasma frequency and Fermi velocity", "method": {"name": "r²SCAN", "program": "The DFT code and BoltzTraP2 26.3.1", "known_error": "In our tests on 28 metals, its plasma frequencies missed the measured ones by 13% in the median and were mostly too high, most of all in the magnets Fe and FeSn, at 1.7 and 2.6 times the measured."}, "notes": ["BoltzTraP2 interpolated the bands from 480 irreducible k-points. The sums over the Fermi surface are at 300 K, without spin–orbit coupling. The plasma frequency is Drude's, unscreened. All electrons are taken to have one mean free path λ, which isn't calculated. Correlations that make electrons heavier are left out."], "structure": {"cell": {"a": 4.85, "c": 4.067}, "sites": [["Hf", "1a", 0, 0, 0], ["Ni", "2c", "1/3", "2/3", 0], ["Zn", "3g", 0.5, 0, 0.5]], "relaxed_in": "r²SCAN", "starting_structure": "a calculated one from the Alexandria database"}, "values": {"plasma_frequency_eV": 4.75, "rms_fermi_velocity_1e5_m_per_s": 4.05, "resistivity_times_mean_free_path_1e-16_ohm_m2": 10.3, "lowest_plasma_frequency_eV": 4.1, "highest_plasma_frequency_eV": 5.83, "resistivity_times_mean_free_path_along_best_axis_1e-16_ohm_m2": 7.71, "resistivity_times_mean_free_path_along_worst_axis_1e-16_ohm_m2": 12.4}, "ground_state": {"method": "r²SCAN", "program": "dft", "energy_above_hull_meV_per_atom": 13, "magnetic_order": "none"}, "notes_on_the_results": {"notes": ["The plasma frequency is 4.10 eV in the ab plane and 5.83 along c, with a root mean square of 4.75. On their own k-mesh, these sums have 0.72 states per eV and atom at the Fermi level.", "The resistivity times λ is 12.4 × 10⁻¹⁶ Ω m² in the ab plane and 7.71 along c, with a harmonic mean of 10.3."]}, "run_times": {"this_property": ["r²SCAN single point with band energies, 4 runs (6 atoms, 640 k-points): from 9 s (bands at 98 k-points) to 29 s (bands at 320 k-points) on 4 vCPUs (AMD EPYC), summing to 73 s.", "r²SCAN single point with band energies (6 atoms, 640 k-points, bands at 480 k-points): 8 s on 16 vCPUs (AMD EPYC).", "BoltzTraP2, band interpolation and Boltzmann transport, 3 runs (6 atoms, 4 bands): from 7 s (98 irreducible k-points) to 7 s (480 irreducible k-points) on 4 vCPUs (AMD EPYC), summing to 21 s.", "Together these used 8.4 vCPU-minutes."]}}